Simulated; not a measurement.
{"formula": "NaLi2AlF6", "space_group": "R3", "property": "Bader charges", "method": {"name": "r²SCAN, with Bader's analysis of the density", "program": "our DFT code", "known_error": "In our tests on over 100 crystals, our DFT code's and VASP's mean charges of an element differed by 0.01 e in the median, and by about 0.3 e at most, in perchlorates, where our DFT code's match a calculation with all the electrons."}, "notes": ["A Bader charge is not an oxidation state: in a salt it's usually smaller, and in an alloy it also counts how the atoms share the space.", "Our own script averages the atoms' charges, and gives any maximum of the density on a bond between two like atoms of a non-metal or metalloid to those atoms.", "The remaining notes are on the crystal's structure and ground state.", "The gap of a halide in r²SCAN is typically 25 to 35% too narrow, by our tests."], "values": {"mean_charges_e": {"Na": 0.9, "Li": 0.92, "Al": 2.64, "F": -0.9}, "mean_basin_volumes_Å3": {"Na": 7.6, "Li": 3.0, "Al": 3.0, "F": 14.3}}, "structure": {"cell": {"a": 5.047, "c": 13.905}, "sites": [["Na", "3a", 0, 0, 0], ["Li", "3a", 0, 0, 0.207], ["Li", "3a", 0, 0, 0.7169], ["Al", "3a", 0, 0, 0.5111], ["F", "9b", 0.0316, 0.3629, 0.1081], ["F", "9b", 0.0641, 0.6932, 0.2585]], "relaxed_in": "r²SCAN", "starting_structure": "a calculated one from the Alexandria database"}, "ground_state": {"method": "r²SCAN", "program": "our DFT code", "energy_above_hull_meV_per_atom": 25, "magnetic_order": "none"}, "run_times": {"this_property": ["Our DFT code, r²SCAN single point with Bader charges (10 atoms, 432 k-points): 11 s on 4 vCPUs (Intel Xeon)."]}}